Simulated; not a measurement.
{"formula": "GeTe", "space_group": "R3m", "property": "point defect", "of": {"defect": "interstitial O"}, "method": {"name": "r²SCAN+rVV10 supercell at one k-point, searched from several starting structures in PBEsol, corrected for its size, and set against HSE06's band edges, with the energies of the states that are stable or nearly so from a larger supercell of 100 atoms", "program": "VASP 6.6.1, with our DFT code for the band edges and the permittivity, and pydefect 0.10.1 for the correction", "known_error": "This sort of defect wasn't checked systematically, but donors' levels deeper than 0.1 eV were 0.4 eV from measured ones on average, and anion vacancies' 0.6 eV; formation energies were 0.5 eV off for Schottky and Frenkel pairs, nearly all in halides, and a like calculation of neutral oxygen vacancies was 0.8 eV off; those tests had no larger supercell. This method failed a later check on impurities in Ge, which was that check's only host with a gap under 1 eV. It missed 7 of 21 measured levels, and we allowed at most a fifth. With each missed one put at a band edge, it was off by 24% of the gap on average, and a guess of mid-gap by 23%. That leaves out 9 more, which it hadn't settled or hadn't been run for."}, "notes": ["Charges from 0 to −2 were calculated, in a supercell of 50 atoms whose images lie 10.8 Å apart. There, at one mean-value k-point, away from Γ, VASP relaxed nine defect structures with PBEsol, and then, with r²SCAN+rVV10, the best at each charge that the defect held. A relaxation stops, often at its first step in the second functional, once it is predicted to gain under 4 meV more in the first or 8 meV in the second, and that gain is counted. One that runs out of steps may have up to 50 meV left. The size correction (after Kumagai and Oba) uses a static permittivity of 39 to 104 by axis.", "O₂ is taken as no richer than at 1000 K and 1 bar, and all else is at 0 K.", "Only its likeliest places were calculated, so a lower one may have been missed. Only the nearest neighbours are listed, so longer bonds may be left out.", "The remaining notes are on the crystal's structure and ground state.", "A real form can lie above another if it is made at high pressure or temperature. DFT can also misrank two forms, as r²SCAN puts rutile above anatase, and hcp Co above bcc.", "Without spin–orbit coupling, a narrow gap in r²SCAN+rVV10 of a compound of Sb, Te, Hg or Tl can be too wide as well as too narrow."], "caution": "Some of these results are doubtful; see the notes after them.", "structure": {"cell": {"a": 4.172, "c": 10.81}, "sites": [["Ge", "3a", 0, 0, 0], ["Te", "3a", 0, 0, 0.4677]], "relaxed_in": "r²SCAN+rVV10", "starting_structure": "a calculated one from the Materials Project"}, "values": {"host_band_gap_eV": 0.73, "stable_charges": [0, -2], "further_charges_may_be_stable": true, "transition_levels": [{"charges": "0/-2", "above_valence_band_eV": 0.06, "below_conduction_band_eV": 0.66}], "formation_energy_with_fermi_level_at_valence_band_top_eV": {"0": 1.99, "-2": 2.12}, "formation_energy_with_fermi_level_in_mid_gap_eV": 1.39, "growth_for_these_energies": {"favours_the_defect": "most", "chemical_potentials_from_elements_at_0_K_eV": {"O": -2.81}, "in_equilibrium_with": ["elemental Te", "solid GeO₂ from the Materials Project"]}}, "ground_state": {"method": "r²SCAN+rVV10", "program": "our DFT code", "energy_above_hull_meV_per_atom": 24, "magnetic_order": "none"}, "notes_on_the_results": {"notes": ["Aligned by the mean electrostatic potential, HSE06's valence-band top lies 0.09 eV below r²SCAN+rVV10's, and its conduction-band bottom 0.12 eV above r²SCAN+rVV10's, whose gap is 0.52 eV with the supercell's settings. These values leave out spin–orbit coupling, which narrows the ground state's gap by 0.08 eV. Unless it is said below, a deep level stays put while those edges move, so its depth changes by that edge's shift.", "With r²SCAN+rVV10, VASP also relaxed the states that are stable or nearly so in a larger supercell, of 100 atoms whose images lie 14.0 Å apart, and corrected them likewise. That changed their energies by +0.11 eV at 0, +0.10 eV at −1 and −0.07 eV at −2. The results include those changes, while the structures and any other state's energy are the first cell's. Counting from the valence-band top, the first cell alone gave (0/−2) at 0.15 eV.", "The level (0/−2) takes more than one electron at once, but there the charge −1 lies 0.06 eV higher by a hydrogen-like estimate, so near that a negative U isn't shown.", "At a charge of −2, it has 3 Ge at 1.97 Å. At a charge of 0, it has 1 Ge at 1.84 Å and 1 Te at 1.97 Å.", "From its element at 0 K, whatever else that would form, it costs 2.81 eV less.", "No run was made at a positive charge, since the search stops where PBEsol shows no level of the defect's own for more holes, so such a state isn't ruled out.", "The functionals r²SCAN+rVV10, HSE06 and DD-RSH-CAM agree that this defect can turn negative (an acceptor level), and that it is stable at a charge of 0 and −2. A level counts here however deep it is, and needn't dope the crystal. Further charges may be stable in each. The one level that can be compared is (0/−2): r²SCAN+rVV10, HSE06 and DD-RSH-CAM put it 8%, 23% and 9% of the way up their gaps, and differ by 15% of the gap. These results aren't independent: each hybrid starts from r²SCAN+rVV10's structures and spins and tries no other charge, and r²SCAN+rVV10 takes HSE06's band edges.", "Across a series of dopants between the atoms in this crystal, r²SCAN+rVV10 and HSE06 agree on the trend of the levels that both give as values. Among 9 dopants, 19 pairs of those levels have the same charges and lie at least 5% of the gap apart in some functional, and both put 19 of these pairs in the same order. That leaves out any level that one of them doesn't settle, on which they may agree less. On whether a dopant can turn positive, negative, both or neither anywhere in the gap, they agree for 14 of the 17 whose stable charges both give. DD-RSH-CAM has too few of those levels to be compared.", "The remaining notes are on the crystal's structure and ground state.", "The crystal lies 24 meV per atom above another structure of this formula, one from Alexandria in space group R-3m, whose strongest bonds, judged by their lengths, form layers."]}, "run_times": {"this_property": ["Our DFT code, r²SCAN single point, 2 runs (2 atoms): 4 s (9×9×9 k-mesh) and 7 s (196 k-points) on 4 vCPUs (Intel Xeon).", "Our DFT code, r²SCAN single point with band energies, 4 runs (2 atoms): from 4 s (432 k-points, bands at 45 k-points) to 12 s (432 k-points, bands at 249 k-points) on 4 vCPUs, summing to 24 s.", "Our DFT code, HSE06 single point with band energies (2 atoms, 7×7×7 k-mesh, bands at 8 k-points): 24 s on 16 vCPUs (AMD EPYC).", "Our DFT code, r²SCAN DFPT Γ-point phonons, permittivity and Born charges with their ground state (2 atoms, 9×9×9 k-mesh, 18×18×18 k-mesh for the density and further k-points of its own for the field's response): 2.0 min on 4 vCPUs (AMD EPYC).", "pydefect, finite-size charge corrections, 8 runs: 2 to 4 s each on 4 vCPUs (AMD EPYC), summing to 25 s.", "Its runs, timed or not, include those on the perfect crystal, and any on an element, but not those behind its hull of competing phases."]}}